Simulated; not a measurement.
{"formula": "YScSi", "space_group": "I4/mmm", "property": "magnetic moments under pressure", "method": {"name": "r²SCAN, from cells of slightly less and more volume with the shape and atoms relaxed, at 0 K", "program": "dft", "known_error": "In our tests of r²SCAN on three strongly magnetic metals, the net moment's fall with pressure was within 12% of the measured one in two of them, but three times too small in YFe₂, and in 29 crystals whose d ln m/d ln V was 1 or more, another meta-GGA found no magnetic order in half, and typically differed by a factor of two in the rest."}, "notes": ["The remaining notes are on the crystal's structure and ground state.", "r²SCAN can give a metal moments that are too large, or that the real one lacks, and can choose the wrong order."], "structure": {"cell": {"a": 4.216, "c": 15.461}, "sites": [["Y", "4e", 0, 0, 0.1777], ["Sc", "4c", 0, 0.5, 0], ["Si", "4e", 0, 0, 0.3737]], "relaxed_in": "r²SCAN", "starting_structure": "a guess, made by putting other elements into another crystal's structure, and relaxing or resizing it with learned potentials"}, "values": {"log_moment_slope_with_log_volume": 0.16, "hydrostatic_bulk_modulus_GPa": 77.0}, "ground_state": {"method": "r²SCAN", "program": "dft", "energy_above_hull_meV_per_atom": 0, "magnetic_order": "ferromagnetic"}, "notes_on_the_results": {"notes": ["With 2% less and more volume (steps of 0.02 in ln V), and the shape and atoms relaxed, in the same magnetic order, the pressure changes by +1.60 and −1.49 GPa, which is a bulk modulus of 77.0 GPa. Each 1% of volume changes a by 0.37% and c by 0.26%.", "The integral of the spin density's size, which is 0.32 μB per atom, changes by −0.18% when squeezed and by +0.46% when stretched, so d ln m/d ln V is 0.16. The net moment changes by +0.003 and 0.000 μB per formula unit."]}, "run_times": {"this_property": ["r²SCAN relaxation in a fixed cell, 5 runs (6 atoms, 800 k-points, spin-polarised): from 12 s (2 steps) to 18 s (4 steps) on 16 vCPUs, summing to 73 s."]}}